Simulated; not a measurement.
{"formula": "CaSiO3", "space_group": "C2/c", "property": "point defect", "of": {"defect": "F on O's site", "site": ["O", "8f", 0.1452, 0.1491, 0.1936]}, "method": {"name": "r²SCAN supercell at one k-point, searched from several starting structures in PBEsol, corrected for its size, and set against HSE06's band edges", "program": "VASP 6.6.1, with our DFT code for the band edges and the permittivity, and pydefect 0.10.1 for the correction", "known_error": "Twenty donors' levels were 0.15 eV from measured ones on average, but the seven deeper than 0.1 eV were 0.4 off and the worst 1.4; formation energies were 0.5 eV off for Schottky and Frenkel pairs, nearly all in halides, and a like calculation of neutral oxygen vacancies was 0.8 eV off."}, "notes": ["The remaining notes are on the crystal's structure and ground state.", "A real form can lie above another if it is made at high pressure or temperature. DFT can also misrank two forms, as r²SCAN puts rutile above anatase, and hcp Co above bcc.", "The gap in r²SCAN is typically 20 to 30% too narrow, by our tests."], "caution": "Some of these results are doubtful; see the notes after them.", "values": {"host_band_gap_eV": 6.54, "stable_charges": [1, -1], "transition_levels": [{"charges": "+1/-1", "above_valence_band_eV": 4.98, "below_conduction_band_eV": 1.55}], "formation_energy_with_fermi_level_at_valence_band_top_eV": {"+1": -3.16, "0": 2.31, "-1": 6.81}, "formation_energy_with_fermi_level_in_mid_gap_eV": 0.11, "growth_for_these_energies": {"favours_the_defect": "most", "chemical_potentials_from_elements_at_0_K_eV": {"F": -5.05, "O": -4.53}, "in_equilibrium_with": ["elemental Si", "solid SiO₂ from the Materials Project", "solid Ca₄Si₂O₇F₂ from the Materials Project"]}, "capture_of_a_carrier": {"charge_before": -1, "captures": "hole", "zero_phonon_line_eV": 4.5, "relaxation_energy_eV": 2.13, "mean_phonon_energy_meV": 62, "huang_rhys_factor": 34.1, "classical_barrier_to_nonradiative_capture_eV": 0.66, "emission_peak_if_radiative_eV": 2.37, "emission_width_at_300_K_eV": 0.94}}, "structure": {"cell": {"a": 6.826, "b": 11.846, "c": 19.59, "beta": 90.65}, "sites": [["Ca", "4a", 0, 0, 0], ["Ca", "4e", 0, 0.0045, 0.25], ["Ca", "4e", 0, 0.3288, 0.25], ["Ca", "4e", 0, 0.6578, 0.25], ["Ca", "8f", 0.0111, 0.3355, 0.5004], ["Si", "8f", 0.0933, 0.1703, 0.6279], ["Si", "8f", 0.2016, 0.2027, 0.1222], ["Si", "8f", 0.2066, 0.4615, 0.1249], ["O", "8f", 0.0517, 0.0574, 0.8739], ["O", "8f", 0.0561, 0.2815, 0.8748], ["O", "8f", 0.1096, 0.3327, 0.1237], ["O", "8f", 0.1452, 0.1491, 0.1936], ["O", "8f", 0.1523, 0.1546, 0.0479], ["O", "8f", 0.1547, 0.4876, 0.6974], ["O", "8f", 0.1581, 0.4849, 0.5524], ["O", "8f", 0.1911, 0.1721, 0.7022], ["O", "8f", 0.2009, 0.1703, 0.5565]], "relaxed_in": "r²SCAN", "starting_structure": "a measured one from the Crystallography Open Database"}, "ground_state": {"method": "r²SCAN", "program": "our DFT code", "energy_above_hull_meV_per_atom": 17, "magnetic_order": "none"}, "notes_on_the_results": {"notes": ["Charges from +1 to −1 were calculated, in a supercell of 180 atoms whose images lie 11.8 Å apart. There, at one mean-value k-point, away from Γ, VASP relaxed 13 defect structures with PBEsol, and then, with r²SCAN, the best at each charge that the defect held. A relaxation stops, often at its first step in the second functional, once it is predicted to gain under 4 meV more in the first or 8 meV in the second, and that gain is counted. One that runs out of steps may have up to 50 meV left. The size correction (after Kumagai and Oba) uses a static permittivity of 7.6 to 10.1 by axis. Of three sites it is on the one that is lowest at a charge of +1, by 0.31 and 1.51 eV in PBEsol. Its other charges were started only there, and on another site its levels may differ. Of the nine sites that O has, only three were calculated.", "Aligned by the mean electrostatic potential, HSE06's valence-band top lies 0.79 eV below r²SCAN's, and its conduction-band bottom 0.30 eV above r²SCAN's, whose gap is 5.45 eV with the supercell's settings. Unless it is said below, a deep level stays put while those edges move, so its depth changes by that edge's shift.", "The level (+1/−1) takes more than one electron at once (negative U), and there the charge 0 lies 0.48 eV higher.", "At a charge of +1, it has 1 Si at 1.62 Å and 1 Ca at 2.36 Å, where O had 1 Si at 1.59 Å and 1 Ca at 2.27 Å, and lies 0.4 Å off the site. At a charge of −1, it has 3 Ca at 2.26 to 2.30 Å and 2 O at 2.58 to 2.69 Å, where O had 1 Si at 1.59 Å and 1 Ca at 2.27 Å (of which 1 Si is now 2.79 Å away), and lies 1.4 Å off the site.", "At a charge of −1 the defect can capture a hole from the valence-band top, which frees 4.50 eV. The atoms then move, by 6.0 amu^½ Å in mass-weighted distance, and give 2.13 eV to phonons, so the emission peaks at 2.37 eV. Of that relaxation, 0.35 eV is the correction for the cell's size, mostly for the ions' polarisation beyond it. The motion and its forces are only those within the cell. By the forces that set off that motion, the phonons' mean energy is 62 meV, and so the Huang–Rhys factor is 34. That makes the band 0.86 eV wide at half its height in the cold, and 0.94 eV at 300 K. The two states' parabolas cross 0.66 eV up, which is the classical barrier to capture without light. Any error in HSE06's gap passes into these energies. This capture is at the level (0/−1), 4.50 eV above the valence-band top and 2.04 eV below the conduction-band bottom. That isn't among the levels above, since the state at a charge of 0 misses being stable by 0.48 eV where it comes nearest. In that state, with one unpaired electron and 68% of the atoms' spin on one Si and one O, it has 1 Si at 1.95 Å and 3 Ca at 2.39 to 2.50 Å, where O had 1 Si at 1.59 Å and 3 Ca at 2.27 to 2.65 Å, and lies 0.5 Å off the site. Stiff modes rule the phonons' mean energy, so the Huang–Rhys factor is a lower bound. The hole is taken from its band's edge, though by this method it first traps itself in this crystal, by 1.05 eV, which would lower the zero-phonon line by as much. In our tests in GaN, this method's emission peaks were 0.15 to 0.9 eV too low.", "F₂ and O₂ are taken as no richer than at 1000 K and 1 bar, and all else is at 0 K. With the Fermi level less than 3.16 eV above the valence-band top its energy is below zero, so it would form until it had pushed the Fermi level back.", "Only the nearest neighbours are listed, so longer bonds may be left out. HSE06 often makes so wide a gap too narrow, by a few tenths of an eV or, in the widest, by over 2 eV, so levels may lie further from one edge or both than is given, and one just inside the true gap may be missed. The edges' error also passes into the formation energies of charged states, and of those with a shallow or localised carrier.", "The remaining notes are on the crystal's structure and ground state.", "The crystal lies 17 meV per atom above another structure of this formula, a measured one (COD 9005777) in space group P-1."]}, "run_times": {"this_property": ["Our DFT code, r²SCAN single point (60 atoms, 12 k-points): 9 s on 16 vCPUs (AMD EPYC).", "Our DFT code, HSE06 single point (60 atoms, 9 k-points): 1.7 min on 32 vCPUs (AMD EPYC).", "Our DFT code, r²SCAN single point with band energies (60 atoms, 30 k-points, bands at 4 k-points): 29 s on 16 vCPUs (AMD EPYC).", "Our DFT code, r²SCAN DFPT Γ-point phonons, permittivity and Born charges with their ground state (60 atoms, 12 k-points, further k-points of its own for the field's response): 4.5 min on 16 vCPUs (AMD EPYC).", "pydefect, finite-size charge corrections, 13 runs: 2 to 3 s each on 4 vCPUs (AMD EPYC), summing to 35 s.", "Its runs, timed or not, include those on the perfect crystal, and any on an element, but not those behind its hull of competing phases."]}}